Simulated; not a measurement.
{"formula": "Ti3Sn", "space_group": "Cmcm", "property": "phonon spectrum", "method": {"name": "harmonic phonons by finite displacements in r²SCAN", "program": "The DFT code for the forces and phonopy 4.13 for the interpolation, with our own scripts for the force constants and sums", "known_error": "In our tests on crystals that r²SCAN makes magnetic metals, the highest optical frequency at Γ, without any longitudinal shift, was typically 4% from the measured one and at worst 19% (12 crystals), but it gave a stable ferromagnet (hcp Co) a large imaginary mode in two programs."}, "notes": ["The force constants are from frozen waves at 8 distinct wavevectors, on a superlattice that is at least 9 Å across. The softest waves were calculated again with more k-points.", "Its magnetic state has less symmetry than its space group, as has any distortion that comes with it, which can split modes, and where it makes two kinds of one named point, the softer is listed.", "The electrons are smeared by 0.15 eV, which weakens any anomaly that comes from the Fermi surface.", "On a superlattice under 10 Å across the displacements may be off by 5% or more, since it has few of the long waves on which they rest.", "The sums over the modes are given whether or not the crystal survives to each temperature, and leave out anharmonicity, thermal expansion, the electrons' part and the spins' part.", "The k-points can move a metal's low modes far: in our tests a denser mesh raised one by half in one metal, and made a large imaginary one real in another.", "The spectrum is that of this magnetic state, and weak moments that the real metal lacks could hide an instability.", "An instability that the Fermi surface causes between the calculated wavevectors could be missed, as could a weak one to a uniform strain.", "The Debye temperature is that of a Debye spectrum with the same mean frequency, and can lie far from the usual one, which rests on the sound waves.", "The dispersion's lines are in the reciprocal axes of the conventional cell, and run from Γ up to the wave that doubles the primitive cell. A point with * is interpolated, which is least sure for the lowest branches, and can make a real mode imaginary. On a superlattice under 10 Å across, a low mode with * can be off by half or more, as one was in our test of HfVGe. The moments make some equivalent directions unlike. Each line is only one of those, and its indices don't say which.", "Wavevectors q are in the reciprocal axes of the conventional cell. After ≡ comes the shortest equivalent one.", "The values leave out spin–orbit coupling.", "The remaining notes are on the crystal's structure and ground state.", "r²SCAN can give a metal moments that are too large, or that the real one lacks, and can choose the wrong order."], "caution": "The crystal's structure or ground state is in some doubt; see the notes after the results.", "values": {"has_imaginary_modes": false, "highest_frequency_cm-1": 269, "optical_frequencies_at_gamma_cm-1": [94, 111, 116, 119, 150, 171, 172, 182, 183, 188, 189, 213, 225, 226, 230, 230, 236, 242, 243, 249, 269], "frequencies_at_zone_boundary_cm-1": {"q = (1, 0, 0) ≡ (0, 1, 0)": [31, 78, 78, 98, 119, 132, 135, 155, 159, 161, 171, 174, 180, 200, 204, 216, 223, 227, 232, 232, 239, 246, 252, 256], "q = (1/2, 1/2, 0)": [70, 77, 94, 104, 134, 145, 146, 158, 171, 172, 174, 186, 197, 201, 213, 215, 215, 216, 217, 235, 236, 237, 243, 244], "q = (0, 0, 1/2)": [82, 82, 96, 96, 127, 127, 140, 140, 169, 169, 181, 181, 199, 199, 216, 216, 228, 228, 236, 236, 246, 246, 255, 255], "q = (1/2, 1/2, 1/2)": [102, 102, 114, 114, 144, 144, 149, 149, 179, 179, 183, 183, 194, 194, 209, 209, 215, 215, 220, 220, 238, 238, 252, 252], "q = (1, 0, 1/2) ≡ (0, 1, 1/2)": [104, 104, 109, 109, 123, 123, 126, 126, 166, 166, 175, 175, 200, 200, 223, 223, 225, 225, 227, 227, 251, 251, 260, 260]}, "dispersion_cm-1": {"(ζ, 0, 0)": {"ζ = 0": [0, 0, 0, 94, 111, 116, 119, 150, 171, 172, 182, 183, 188, 189, 213, 225, 226, 230, 230, 236, 242, 243, 249, 269], "ζ = 1/4*": [39, 39, 83, 111, 113, 114, 138, 146, 168, 180, 182, 184, 189, 194, 213, 223, 228, 228, 230, 231, 238, 240, 243, 253], "ζ = 1/2*": [71, 78, 102, 105, 131, 139, 142, 158, 173, 178, 181, 185, 194, 204, 205, 212, 216, 224, 225, 227, 232, 234, 241, 244], "ζ = 3/4*": [87, 88, 92, 103, 112, 123, 138, 146, 170, 170, 175, 180, 183, 207, 213, 213, 219, 226, 229, 232, 236, 241, 243, 246], "ζ = 1": [31, 78, 78, 98, 119, 132, 135, 155, 159, 161, 171, 174, 180, 200, 204, 216, 223, 227, 232, 232, 239, 246, 252, 256]}, "(0, ζ, 0)": {"ζ = 0": [0, 0, 0, 94, 111, 116, 119, 150, 171, 172, 182, 183, 188, 189, 213, 225, 226, 230, 230, 236, 242, 243, 249, 269], "ζ = 1/4*": [7, 24, 43, 93, 113, 115, 120, 152, 170, 173, 174, 181, 187, 196, 212, 225, 226, 227, 231, 234, 241, 244, 250, 268], "ζ = 1/2*": [16, 47, 83, 89, 112, 117, 125, 156, 164, 167, 177, 177, 181, 206, 208, 221, 224, 226, 232, 233, 239, 245, 250, 264], "ζ = 3/4*": [26, 67, 82, 105, 113, 123, 132, 156, 160, 162, 172, 176, 181, 201, 211, 213, 223, 226, 232, 234, 238, 246, 251, 259], "ζ = 1": [31, 78, 78, 98, 119, 132, 135, 155, 159, 161, 171, 174, 180, 200, 204, 216, 223, 227, 232, 232, 239, 246, 252, 256]}, "(0, 0, ζ)": {"ζ = 0": [0, 0, 0, 94, 111, 116, 119, 150, 171, 172, 182, 183, 188, 189, 213, 225, 226, 230, 230, 236, 242, 243, 249, 269], "ζ = 1/8*": [22, 26, 52, 96, 112, 117, 118, 157, 169, 171, 178, 180, 190, 196, 216, 224, 225, 226, 233, 239, 239, 246, 249, 267], "ζ = 1/4*": [44, 52, 97, 99, 114, 117, 120, 162, 168, 169, 174, 176, 188, 208, 220, 220, 225, 225, 231, 233, 244, 249, 252, 260], "ζ = 3/8*": [64, 76, 94, 110, 120, 124, 129, 152, 168, 171, 177, 178, 187, 214, 216, 219, 225, 227, 230, 235, 246, 248, 253, 256], "ζ = 1/2": [82, 82, 96, 96, 127, 127, 140, 140, 169, 169, 181, 181, 199, 199, 216, 216, 228, 228, 236, 236, 246, 246, 255, 255]}}, "density_of_states": {"bin_width_cm-1": 20, "percent_of_modes": [0, 0, 1, 2, 5, 11, 7, 6, 12, 10, 13, 20, 12, 0]}, "mean_frequency_cm-1": 180, "mean_frequency_by_element_cm-1": {"Ti": 193, "Sn": 139}, "debye_temperature_of_the_mean_frequency_K": 345, "widest_gap_cm-1": 0, "zero_point_energy_meV_per_atom": 33.4, "vibrational_free_energy_meV_per_atom": {"50 K": 33, "100 K": 30, "200 K": 14, "298 K": -13, "600 K": -138, "1000 K": -364}, "vibrational_entropy_J_per_K_mol_atoms": {"50 K": 2.1, "100 K": 8.9, "200 K": 21.8, "298 K": 30.8, "600 K": 47.6, "1000 K": 60.2}, "isochoric_heat_capacity_J_per_K_mol_atoms": {"50 K": 5.3, "100 K": 14.7, "200 K": 21.5, "298 K": 23.3, "600 K": 24.5, "1000 K": 24.8}, "isochoric_specific_heat_at_298_K_J_per_g_K": 0.356, "mean_on_site_force_constant_N_per_m": {"Ti": 112, "Sn": 155}, "rms_displacement_along_one_axis_at_298_K_Å": {"Ti": 0.082, "Sn": 0.073}, "rms_displacement_along_one_axis_at_0_K_Å": {"Ti": 0.045, "Sn": 0.034}, "rms_displacement_by_axis_at_298_K_Å": {"Ti": {"a": 0.088, "b": 0.081, "c": 0.076}, "Sn": {"a": 0.074, "b": 0.073, "c": 0.072}}}, "structure": {"cell": {"a": 5.736, "b": 10.629, "c": 4.739}, "sites": [["Ti", "4c", 0, 0.1826, 0.25], ["Ti", "8g", 0.2365, 0.9283, 0.25], ["Sn", "4c", 0, 0.6667, 0.25]], "relaxed_in": "r²SCAN", "starting_structure": "a calculated one from the Materials Project"}, "ground_state": {"method": "r²SCAN", "program": "dft", "energy_above_hull_meV_per_atom": 5, "magnetic_order": "antiferromagnetic"}, "notes_on_the_results": {"notes": ["The zone's boundary is listed only where a wave doubles the cell. The softest mode there has 79% of its kinetic energy on Ti and 21% on Sn, and moves the atoms mostly along a. Ti moves furthest.", "The spectrum has no gap wider than 6 cm⁻¹.", "The forces are those of its calculated antiferromagnetic order at 0 K.", "The remaining notes are on the crystal's structure and ground state.", "The crystal lies 5 meV per atom above another structure of this formula, one built by analogy in space group Pm-3n.", "In its magnetic order, a distortion strains the crystal by up to 0.9% and shifts atoms by up to 0.08 Å, which is averaged out in the structure that is given."]}, "run_times": {"this_property": ["r²SCAN single point, 66 runs (spin-polarised): from 41 s (16 atoms, 360 k-points) to 6.2 min (32 atoms, 180 k-points) on 16 vCPUs (AMD EPYC), summing to 3.9 h.", "r²SCAN single point, 8 runs (32 atoms, 384 k-points, spin-polarised): 5.6 to 8.3 min each on 32 vCPUs (AMD EPYC), summing to 50 min.", "phonopy, phonon spectrum and thermal properties from given force constants (8 atoms): 2 s on 4 vCPUs (AMD EPYC).", "phonopy, phonon density of states from given force constants (8 atoms): 2 s on 4 vCPUs (AMD EPYC).", "phonopy, phonon dispersion from given force constants (8 atoms): 2 s on 4 vCPUs (AMD EPYC).", "Together these used 88 vCPU-hours."]}}